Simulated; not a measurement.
{"fragment": "BH2", "formula": "BH2", "covered_by": "Br*, 7 in the cell, or 6.2 a nm²", "face": "Mo(110)", "about": "Part of a network of reactions for the thermal atomic layer deposition of Mo on itself. The slab was cut from the crystal at rev-vdW-DF2's lattice (a = 3.149 Å), and is 6.7 Å thick, with its lowest 50% of atoms held. In rev-vdW-DF2's tests of this slab with Cl, CO and an adatom, a finer k-mesh than the energies' moved an energy of adsorption by up to 0.03 eV (1.5%), a wider cell (where the site was the same) by 0.02 eV (0.8%), and more held layers by 0.02 eV (0.9%), where the percentages are of those energies' mean size. ", "method": "Plane-wave PAW DFT in our DFT code. rev-vdW-DF2 made the structures and vibrations, from starts that learned potentials proposed, and r²SCAN+rVV10, optB88-vdW and RPBE are single points on those structures. optB88-vdW is close kin to rev-vdW-DF2, so their agreement shows little. RPBE has no dispersion, so it binds large fragments too weakly, to the slab and to each other. A star marks what is adsorbed. Energies are electronic, with no zero-point energy unless they say so. PET-MAD ran with D3 dispersion. The slab is Mo64, with its lowest 32 atoms held, in a cell of 1.12 nm² by 22.5 Å, with a dipole correction. Its k-mesh is 2×2 shifted for structures and 3×3 for energies, which are extrapolated from a Gaussian smearing of 0.2 eV. Each energy had a search for lower electronic states. rev-vdW-DF2's also tested for a magnet, and the other methods have spin only where it found one. In a bond or a structure the slab's atoms are marked (s) and the layer's (l), and z is from the slab's highest atom under the layer alone. Atoms count as bonded within 1.22 times the sum of their covalent radii plus 0.1 Å, and hollows of different stacking aren't told apart. Wavenumbers are with the slab held still, so by the reduced mass the stretch of a bond to one of its atoms is too low, by up to about half where that atom is much the lighter. The layer is held still too, so the stretch of a heavy atom's bond to one of its light atoms can be several times too low. The layer's copies are spectators, and whatever the equation names is added to them. Every structure has that same count, which stay whole on the slab but are arranged anew, and its energy is taken against the layer alone, as its own search arranged it, which needn't be the lowest way. What is added can squeeze the spectators into the rest of a small cell, which can cost more than on a wide face at this coverage. Only a metal atom that is added, bare or in a complex, may bond to spectators, and not if one of its ligands is their like. Any other bond to one counts as another species, and so as another step. Whether such a layer would form, or last at a process's temperature, isn't tested here.", "the_layer_alone_in_rev-vdW-DF2": {"copies_by_their_bonds": {"Br to 3 Mo": 6, "Br to 4 Mo": 1}}, "known_errors": ["Against 9 binding energies of H, O and small molecules on Ru, Rh and Ir, derived from measurements, the mean absolute error was 0.33 eV (29% of the mean size) in rev-vdW-DF2, 0.49 (43%) in r²SCAN+rVV10, 0.33 (29%) in optB88-vdW and 0.29 (25%) in RPBE. In rev-vdW-DF2, all of them were too strong. RPBE's error is mostly that of NH₃ and two alkanes, which it binds too weakly or not at all. In rev-vdW-DF2, 7 differences between them of over 0.2 eV (0.61 on average) were 25% off, and 100% had the right sign. So rev-vdW-DF2 missed our pass mark (0.2 eV and 25%, with differences under 50% off and 85% right in sign). Trends between faces are barely tested. No measured case had a halogen, a precursor or a large ligand, or was on Mo or a compound.", "That check is of clean faces. Among spectators only two values were checked, water's binding among O on Ru and CO's barrier to burning among O on Rh (with 0.44 of a layer, against the measured 0.5), and the mean absolute error was 0.18 eV (20% of the mean size) in rev-vdW-DF2, 0.33 (37%) in r²SCAN+rVV10, 0.18 (21%) in optB88-vdW and 0.27 (30%) in RPBE. These are too few for a pass.", "A lower arrangement may exist. A fragment that is no step's reactant has seldom had such a start.", "Of 161 random states and tops on covered faces, a search twice as long from another seed found one lower by over 0.1 eV for 29 (18%), by 1.12 eV at most, and only a higher one for 25. It found one for 1 of the 2 that had none.", "In 14 random cases with no spin in the narrower cells, VASP's r²SCAN+rVV10 gave the saddles' heights over their two ends within 0.008 eV of this program's on average (1.0% of their mean size), and 0.04 eV at worst."], "search": "The learned potential PET-MAD relaxed 72 starts, and then 32 changes to the lowest. Some were set aside, as it bonded to a spectator (13 starts); a spectator rose out of contact with the slab (2 starts). Another learned potential relaxed the lowest again. DFT relaxed 5 of the proposed structures.", "reaction": "BH3(g) → BH2* + 0.5 H2(g)", "its_energy_eV": {"covered": {"rev-vdW-DF2": -1.97, "r²SCAN+rVV10": -2.09, "optB88-vdW": -1.82, "RPBE": -1.45, "range": "0.64 eV, 35% of their mean size (0.27 eV without RPBE)", "signs": "agree"}, "clean": {"rev-vdW-DF2": -2.46, "r²SCAN+rVV10": -2.66, "optB88-vdW": -2.31, "RPBE": -2.05}}, "rise_from_the_clean_face_eV": {"rev-vdW-DF2": 0.5, "r²SCAN+rVV10": 0.57, "optB88-vdW": 0.48, "RPBE": 0.6, "range": "0.12 eV, 22% of their mean size (0.09 eV without RPBE)", "signs": "agree"}, "in_rev-vdW-DF2": {"bonded": "B to 3 Mo; H to 1 Mo", "bonded_on_the_clean_face": "B to 4 Mo; H to 1 Mo (×2)", "bonds_to_the_slab_Å": {"B1–Mo(s)": [2.2, 2.36, 2.36], "H2–Mo(s)": [1.87]}, "own_bonds_Å": {"B1–H2": 1.31, "B1–H3": 1.2}, "bader_charge_e": -0.59, "bader_charges_e": {"B1": 0.45, "H2": -0.48, "H3": -0.56}, "work_function_eV": {"the_layer_alone": 4.38, "with_it": 4.46}, "wavenumbers_cm-1": "238 242 479 501 585 668 1403 1772 2524", "to_the_nearest_spectators_Å": ["H2–Br(l) 3.41", "H2–Br(l) 3.49", "H2–Br(l) 3.50"], "structure_Å": "B1 0.00 0.00 1.47; H2 1.05 -0.74 1.72; H3 -0.44 0.31 2.55; Mo(s) -1.52 -0.90 -0.09; Mo(s) 1.22 -0.86 -0.14; Mo(s) 0.34 1.73 -0.09; Br(l) 3.82 -2.70 2.01; Br(l) 4.07 0.98 2.05; Br(l) 0.43 -4.17 2.05"}, "run_times": ["a search for a fragment's layers with the learned potential PET-MAD (78 atoms): 1,186 s on 16 vCPUs (AMD EPYC).", "anneals by molecular dynamics, and relaxations with a learned potential, and not DFT (71 atoms): 87 s on one shared H100.", "relaxations with a learned potential, and not DFT, 2 runs (71 to 74 atoms): 1 s each on one shared H100.", "rev-vdW-DF2 relaxation of a slab in our DFT code, 10 runs (71 to 74 atoms): 37 to 203 s each on 16 vCPUs (AMD EPYC, Intel Xeon).", "rev-vdW-DF2 single point on a slab in our DFT code, with a search for lower electronic states, 4 runs (71 to 74 atoms): 21 to 641 s each on 16 vCPUs (AMD EPYC, Intel Xeon).", "a search for a fragment's poses with the learned potential PET-MAD (67 atoms): 129 s on 16 vCPUs (AMD EPYC).", "a search for a fragment's poses among spectators with the learned potential PET-MAD (74 atoms): 324 s on 16 vCPUs (Intel Xeon).", "r²SCAN+rVV10 single point on a slab in our DFT code, with a search for lower electronic states, 2 runs (71 to 74 atoms): 138 to 155 s each on 16 vCPUs (AMD EPYC).", "optB88-vdW single point on a slab in our DFT code, with a search for lower electronic states, 2 runs (71 to 74 atoms): 43 to 55 s each on 16 vCPUs (AMD EPYC).", "RPBE single point on a slab in our DFT code, with a search for lower electronic states, 2 runs (71 to 74 atoms): 32 to 48 s each on 16 vCPUs (AMD EPYC).", "rev-vdW-DF2 force constants of an adsorbate by finite differences in our DFT code (74 atoms): 235 s on 16 vCPUs (AMD EPYC)."]}